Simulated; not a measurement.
{"formula": "La12Ag5In", "space_group": "Immm", "property": "relaxed structure and formation energy", "method": {"name": "r²SCAN", "program": "dft", "known_error": "On alloys and other crystals with few anions or none in our tests, it missed measured formation enthalpies by 0.05 eV per atom and volumes by 1.5% on average. Its competing phases and elements may have used any of our builds. Put on one zero, their energies agreed within 0.13 meV per atom in nine of ten, but about one magnetic run in fifty ended in another state."}, "notes": ["The hull is built from a list of measured and predicted phases of these elements, in the same method. Most of those were relaxed by a learned potential and then loosely by DFT, which in a few left the potential's cell as it was.", "In our tests the cohesive energies of 22 transition metals missed by 0.4 eV per atom on average, and a compound carries its elements' errors in proportion.", "The states at the Fermi level are averaged over about 0.1 eV.", "A label such as La1 counts that element's sites, in the structure's order.", "The formation energy is relative to double hcp La, fcc Ag and tetragonal In.", "Our list of phases has no other structure of this formula, so none was compared."], "caution": "Some of these results are doubtful; see the notes after them.", "structure": {"cell": {"a": 10.288, "b": 10.424, "c": 10.767}, "sites": [["La", "8l", 0, 0.282, 0.3265], ["La", "8m", 0.1933, 0, 0.2453], ["La", "8n", 0.1747, 0.2713, 0], ["Ag", "2a", 0, 0, 0], ["Ag", "4e", 0.3586, 0, 0], ["Ag", "4j", 0.5, 0, 0.3697], ["In", "2c", 0.5, 0.5, 0]], "relaxed_in": "r²SCAN", "before_relaxation": {"source": "a calculated one from the Alexandria database", "space_group": "Immm", "cell": {"a": 10.152, "b": 10.375, "c": 10.901}, "sites": [["La", "8l", 0, 0.2796, 0.3242], ["La", "8m", 0.1935, 0, 0.2468], ["La", "8n", 0.1802, 0.2711, 0], ["Ag", "2a", 0, 0, 0], ["Ag", "4e", 0.3572, 0, 0], ["Ag", "4j", 0.5, 0, 0.3706], ["In", "2c", 0.5, 0.5, 0]]}}, "values": {"formation_energy_eV_per_atom": -0.199, "energy_above_hull_meV_per_atom": 38, "cohesive_energy_eV_per_atom": 3.75, "band_gap_eV": 0.0, "states_at_fermi_level_per_eV_per_atom": 1.25, "unenhanced_sommerfeld_coefficient_mJ_per_K2_per_mol_of_atoms": 2.95, "density_g_per_cm3": 6.68, "volume_Å3_per_atom": 32.07, "magnetic_order": "ferromagnetic", "kind_of_order_is_decided_in_this_method": false, "net_moment_μB_per_formula_unit": 1.24, "dimensions_of_bonding": 3, "is_polar": false, "nearest_neighbours_Å": {"Ag–Ag": 2.81, "La–Ag": 3.1, "La–In": 3.39}, "neighbours": {"La1": "3 Ag (1 at 3.10 and 2 at 3.28 Å), 1 In at 3.48 Å and 9 La at 3.66 to 3.96 Å", "La2": "3 Ag (1 at 3.14, 1 at 3.31 and 1 at 3.43 Å), 1 In at 3.39 Å and 9 La at 3.66 to 3.98 Å", "La3": "4 Ag (2 at 3.30, 1 at 3.35 and 1 at 3.40 Å), 9 La at 3.59 to 3.95 Å and 1 In at 4.11 Å", "Ag1": "8 La (4 at 3.31 and 4 at 3.35 Å) and 2 Ag at 3.69 Å", "Ag2": "2 Ag at 2.91 and 3.69 Å and 8 La (2 at 3.14, 4 at 3.28 and 2 at 3.40 Å)", "Ag3": "1 Ag at 2.81 Å and 8 La (2 at 3.10, 4 at 3.30 and 2 at 3.43 Å)", "In": "12 La (4 at 3.39, 4 at 3.48 and 4 at 4.11 Å) [distorted icosahedron]"}, "lowest_mixture_of_other_formulas": [{"formula": "La2Ag", "space_group": "Pnma", "share_of_atoms": 0.667, "formation_energy_eV_per_atom": -0.181, "structure_is_by_analogy": true}, {"formula": "La3In", "space_group": "P6_3/mmc", "share_of_atoms": 0.222, "formation_energy_eV_per_atom": -0.392, "structure_is_by_analogy": true}, {"formula": "LaAg", "space_group": "Pnma", "share_of_atoms": 0.111, "formation_energy_eV_per_atom": -0.268, "structure_is_by_analogy": true}], "energy_above_that_mixture_meV_per_atom": 38}, "notes_on_the_results": {"notes": ["DFT reaches this structure both by itself and after a learned potential has taken the relaxation's first steps. No distortion of lower symmetry was looked for, except any that an order of spins or orbitals brings, so the crystal may be unstable against one.", "The La₃In in the mixture lies 6 meV per atom below a measured form, which is in space group Pm-3m (COD 1538828).", "The magnetic order is undecided, since the lowest states are too close to rank with confidence. DFT often gives a metal weak moments that the real one lacks, so this one's may not be real."]}, "run_times": {"relaxation_and_ground_state": ["The learned potential PET-MAD, first guess at the structure, which DFT may not use (18 atoms): 11 s on 4 vCPUs (AMD EPYC).", "r²SCAN single point, 3 runs (18 atoms): from 48 s (72 k-points, light settings) to 2.8 min (3×3×3 k-mesh, spin-polarised) on 4 vCPUs (Intel Xeon), summing to 5.2 min.", "r²SCAN single point, 8 runs (18 atoms): from 31 s to 4.6 min (both of those: 72 k-points, spin-polarised, light settings) on 16 vCPUs (Intel Xeon), summing to 12 min.", "r²SCAN relaxation, 3 runs (18 atoms, spin-polarised): from 90 s (3×3×3 k-mesh, 5 steps) to 7.2 min (72 k-points, 10 steps) on 16 vCPUs (Intel Xeon), summing to 14 min.", "r²SCAN single point with band energies (18 atoms, 192 k-points, bands at 90 k-points, spin-polarised): 3.8 min on 16 vCPUs (Intel Xeon).", "Together these used 8.4 vCPU-hours."]}}